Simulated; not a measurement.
{"formula": "LiH2PO2", "space_group": "C2/m", "property": "Seebeck coefficient against doping and temperature", "of": {"carriers": "holes"}, "method": {"name": "Boltzmann equation at a constant relaxation time, on HSE06's bands with spin–orbit coupling, as our own script fitted them to its levels and r²SCAN's", "program": "The DFT code and BoltzTraP2 26.3.1", "known_error": "In our only tests with gaps over 1 eV in r²SCAN, on three oxides and TiCoSb, whose gaps reach 2.2 eV, it fell short of all 14 measured coefficients, typically by a third."}, "notes": ["BoltzTraP2 interpolated the bands from 382 k-points that symmetry leaves distinct, and misses further points near the edges by about 1 meV.", "Each mass is that of one parabolic band with as many holes and the same conductivity or Seebeck coefficient.", "The values without an axis are for grains of all orientations side by side. In so low a symmetry the axes are the conductivity's principal ones, which are found anew at each doping and temperature.", "While one sign of carrier conducts, the coefficient depends on how the relaxation time changes with energy, and not on its length. The second set of values has scattering in proportion to the density of states, which in doped crystals missed measurements by more, nearly always falling short, and sometimes had the wrong sign.", "Doping only moves the Fermi level in the static crystal's bands, which is crude at 10²¹ per cm³. Phonon drag and polarons are left out, and whether the crystal can be so doped or so heated isn't calculated.", "The remaining notes are on the crystal's structure and ground state.", "The gap in r²SCAN+rVV10 is typically 20 to 30% too narrow, by our tests."], "caution": "Some of these results are doubtful; see the notes after them.", "values": {"net_doping_per_cm3": [1e+18, 1e+19, 1e+20, 1e+21], "seebeck_coefficient_microvolt_per_K": {"300 K": [719, 520, 324, 144], "600 K": [792, 594, 396, 200], "900 K": [825, 626, 428, 230]}, "seebeck_coefficient_with_scattering_by_density_of_states_microvolt_per_K": {"300 K": [653, 455, 261, 92], "600 K": [750, 552, 354, 166], "900 K": [801, 603, 405, 212]}, "seebeck_coefficient_by_axis_microvolt_per_K": {"best conducting": {"300 K": [720, 522, 326, 142], "600 K": [807, 608, 410, 215], "900 K": [838, 639, 441, 242]}, "second": {"300 K": [727, 528, 333, 155], "600 K": [784, 585, 387, 189], "900 K": [813, 614, 416, 217]}, "third": {"300 K": [704, 506, 310, 128], "600 K": [783, 584, 386, 193], "900 K": [820, 622, 424, 227]}}, "conductivity_over_relaxation_time_1e18_per_ohm_m_s": {"300 K": [0.006, 0.06, 0.59, 5.1], "600 K": [0.0042, 0.042, 0.42, 3.8], "900 K": [0.0032, 0.032, 0.32, 3.0]}, "conductivity_over_relaxation_time_by_axis_1e18_per_ohm_m_s": {"best conducting": {"300 K": [0.0072, 0.072, 0.71, 6.3], "600 K": [0.005, 0.05, 0.49, 4.7], "900 K": [0.0041, 0.041, 0.41, 3.9]}, "second": {"300 K": [0.0064, 0.064, 0.63, 5.7], "600 K": [0.0049, 0.049, 0.49, 4.4], "900 K": [0.0036, 0.036, 0.36, 3.3]}, "third": {"300 K": [0.0044, 0.044, 0.43, 3.5], "600 K": [0.0028, 0.028, 0.27, 2.5], "900 K": [0.0021, 0.021, 0.21, 1.9]}}, "fermi_level_below_the_valence_band_top_eV": {"300 K": [-0.15, -0.1, -0.03, 0.04], "600 K": [-0.37, -0.25, -0.13, 0.0], "900 K": [-0.6, -0.43, -0.25, -0.06]}, "conductivity_mass_in_electron_masses": {"300 K": [4.7, 4.7, 4.8, 5.5], "600 K": [6.7, 6.7, 6.7, 7.3], "900 K": [8.7, 8.7, 8.7, 9.3]}, "seebeck_mass_in_electron_masses": {"300 K": [5.7, 5.7, 5.7, 5.7], "600 K": [5.1, 5.1, 5.0, 4.8], "900 K": [4.3, 4.3, 4.3, 4.1]}, "highest_power_factor_over_relaxation_time_1e10_W_per_m_K2_s": {"300 K": 11, "600 K": 15, "900 K": 16}, "doping_at_that_power_factor_per_cm3": {"300 K": 8e+20, "600 K": 1e+21, "900 K": 1e+21}, "seebeck_coefficient_at_that_power_factor_microvolt_per_K": {"300 K": 163, "600 K": 200, "900 K": 230}, "gap_of_these_bands_eV": 6.74}, "structure": {"cell": {"a": 9.424, "b": 5.246, "c": 6.294, "beta": 110.16}, "sites": [["Li", "4g", 0, 0.2502, 0], ["H", "8j", 0.1462, 0.2115, 0.5696], ["P", "4i", 0.1872, 0, 0.7172], ["O", "4i", 0.0892, 0, 0.8628], ["O", "4i", 0.3567, 0, 0.8311]], "relaxed_in": "r²SCAN+rVV10", "starting_structure": "a measured one from the Crystallography Open Database"}, "ground_state": {"method": "r²SCAN+rVV10", "program": "dft", "energy_above_hull_meV_per_atom": 55, "magnetic_order": "none"}, "notes_on_the_results": {"notes": ["The bands are r²SCAN's, corrected by a fit to HSE06's own levels at 61 k-points. Near the edges the fit misses a point that is left out of it by about 2 meV, on average.", "The bands have a gap of 6.74 eV, against a gap of 5.74 eV in r²SCAN with spin–orbit coupling.", "Within 0.3 eV of their top, the valence bands have maxima at a point near k = (0.36, 0, 0.18) (2 valleys). Here k is in the reciprocal axes of the conventional cell. Valleys with a barrier of under 15 meV between them count as one.", "The highest power factor is sought among the dopings of 10¹⁷ to 10²¹ per cm³ that give the coefficient the carriers' own sign, and leave the Fermi level within 0.5 eV of the gap. At 600 and 900 K it is still rising at one of those limits.", "The remaining notes are on the crystal's structure and ground state.", "Its volume ends 5% smaller than in the measured structure from which it began. The calculation leaves out thermal and zero-point expansion."]}, "run_times": {"this_property": ["r²SCAN single point, 2 runs (12 atoms): 6 s (72 k-points) and 10 s (280 k-points) on 4 vCPUs (AMD EPYC).", "r²SCAN single point with band energies (12 atoms, 72 k-points, bands at 115 k-points): 8 s on 16 vCPUs (AMD EPYC).", "r²SCAN single point with band energies, 3 runs (12 atoms, 72 k-points): from 6 s (bands at 22 k-points) to 7 s (bands at 23 k-points) on 4 vCPUs (AMD EPYC), summing to 19 s.", "r²SCAN+SOC single point with band energies, 4 runs (12 atoms, 72 k-points): from 5 s (bands at 13 k-points) to 19 s (bands at 148 k-points) on 16 vCPUs (AMD EPYC), summing to 44 s.", "Gaussian-process model of a hybrid's correction to the bands, 3 runs: 2 to 3 s each on 4 vCPUs, summing to 8 s.", "HSE06+SOC single point with band energies, 2 runs (12 atoms, 36 k-points, light settings): 41 s (bands at 20 k-points) and 52 s (bands at 28 k-points) on 16 vCPUs (Intel Xeon).", "BoltzTraP2, band interpolation and Boltzmann transport (12 atoms, 9 bands, 382 irreducible k-points): 8 s on 4 vCPUs (Intel Xeon).", "BoltzTraP2, band interpolation and search for valleys (12 atoms, 9 bands, 382 irreducible k-points): 5 s on 4 vCPUs (AMD EPYC).", "Together these used 42 vCPU-minutes."]}}